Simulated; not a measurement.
{"formula": "CrCoIrAl", "space_group": "F-43m", "property": "magnetic moments under pressure", "method": {"name": "r²SCAN, from cells of slightly less and more volume with the shape and atoms relaxed, at 0 K", "program": "dft", "known_error": "In our tests of r²SCAN on three strongly magnetic metals, the net moment's fall with pressure was within 12% of the measured one in two of them, but three times too small in YFe₂, and in 29 crystals whose d ln m/d ln V was 1 or more, another meta-GGA found no magnetic order in half, and typically differed by a factor of two in the rest."}, "notes": ["The values leave out spin–orbit coupling.", "The remaining notes are on the crystal's structure and ground state.", "r²SCAN puts the magnetic metals Cr, Fe and Co too low in energy beside many of their compounds, so one that has been made can seem unstable, most of all where that element is among its competing phases.", "r²SCAN can give a metal moments that are too large, or that the real one lacks, and can choose the wrong order."], "caution": "The crystal's structure or ground state is in some doubt; see the notes after the results.", "structure": {"cell": {"a": 5.876}, "sites": [["Cr", "4a", 0, 0, 0], ["Co", "4c", 0.25, 0.25, 0.25], ["Ir", "4d", 0.75, 0.75, 0.75], ["Al", "4b", 0.5, 0.5, 0.5]], "relaxed_in": "r²SCAN", "starting_structure": "a calculated one from the Open Quantum Materials Database"}, "values": {"log_moment_slope_with_log_volume": 0.54, "hydrostatic_bulk_modulus_GPa": 226}, "ground_state": {"method": "r²SCAN", "program": "dft", "energy_above_hull_meV_per_atom": 72, "magnetic_order": "ferromagnetic", "kind_of_order_is_decided_in_this_method": false}, "notes_on_the_results": {"notes": ["With 2% less and more volume (steps of 0.02 in ln V), and the shape and atoms relaxed, in the same magnetic order, the pressure changes by +4.74 and −4.32 GPa, which is a bulk modulus of 226 GPa.", "The integral of the spin density's size, which is 0.93 μB per atom, changes by −1.04% when squeezed and by +1.11% when stretched, so d ln m/d ln V is 0.54. The net moment changes by −0.001 and +0.002 μB per formula unit.", "The remaining notes are on the crystal's structure and ground state.", "The magnetic order is undecided, since the lowest states are too close to rank with confidence."]}, "run_times": {"this_property": ["r²SCAN relaxation in a fixed cell, 3 runs (4 atoms, 16×16×16 k-mesh, spin-polarised, 1 step): 11 to 13 s each on 16 vCPUs (Intel Xeon), summing to 37 s."]}}